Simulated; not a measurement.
{"film": "amorphous ZrO₂", "guest": "W", "charge": "+5", "method": "Plane-wave PAW DFT in our DFT code, at Γ, in fixed periodic cells with one added atom of the guest. Many starts were proposed by a learned potential, and r²SCAN found every structure here, with a cutoff of 330 eV, coarse grids and a held total spin. Energies are single points at those structures, with a free spin and the program's search for lower electronic states, in r²SCAN, r²SCAN+rVV10 and PBEsol at 570 eV, and in HSE06 and DD-PBE0 at 510 eV. (The cutoffs are smooth, and the program's warnings quote their upper ends, 10% higher.) Another method may prefer another site, spin or path than r²SCAN's. DD-PBE0 is PBE0 with 1/ε∞ of exact exchange, here 0.22. A full shell with a wide gap was tested for a magnetic state only in r²SCAN. There is no spin–orbit coupling, and no thermal or zero-point term. A cell's highest filled and lowest empty Kohn–Sham levels are given where they lie at the guest, shifted for its images, which can put them outside the gap.", "cells": "The film is modelled by 6 periodic cells, with no surface, which were chosen from 12 for a low energy and a wide gap. First the learned potential PET-MAD-S 1.6 quenched them from the melt at a median rate of about 70 K/ps, with springs to keep hot anions from pairing. r²SCAN, in an earlier build of our DFT code, then aged each by keeping whichever of over 100 local disturbances lowered it, and r²SCAN+rVV10 relaxed it to zero stress. This record uses 3 of them.", "check_against_measurements": "This film and charge haven't been checked. In the method's main check, which it missed, singly charged ions' barriers in SiO₂ and As₂Se₃ were about a quarter too low. Six looser comparisons were from 56% too low to 31% too high, and four disputed or doubtful measurements were missed by factors of 2 to 9.", "known_errors": "Cells' barriers scatter by a median 21% of their mean. A missed chain leaves a barrier too high, and a missed site too low. Searched twice as hard from another seed, 11 barriers under 2.8 eV moved by a mean of 7% (37% at worst). Higher ones are usually too high: 11 moved by a mean of 12% (39% at worst), mostly downwards. The RPA, at r²SCAN's structures, differed from 113 full shells' barriers by a mean of 4%, and VASP's r²SCAN from 14 barriers by 1%. In cells four times as large, 9 barriers at charge +1 moved by a mean of 1.4%, and 3 other saddles weren't found again. Real films have rarer and deeper traps, and other defects, than a few small cells do.", "film_alone": {"atoms_in_a_cell": {"O": 72, "Zr": 36}, "density_g_per_cm3": 5.51, "r²SCAN_permittivity_at_Γ_as_a_median_of_three_cells": {"static": 21.48, "optical": 4.61}, "gap_at_Γ_eV": {"r²SCAN": 4.1, "r²SCAN+rVV10": 4.09, "PBEsol": 3.59, "HSE06": 5.17, "DD-PBE0": 5.66}}, "definitions": "A cell's barrier is the highest top on the lowest chain of hops found that takes the guest from its lowest site to a site at least 10 Å away, and counts from the lowest site. The search, in r²SCAN, pulled the guest from the low sites in many directions, ran elastic bands between some of them, converged the saddles that mattered, and relaxed to both sides of each. The other methods were run only at the first site and r²SCAN's one or two highest tops, so they can miss their own highest. It's that atom's own barrier, with no field and no other defect. The charge is the whole cell's, and the barrier has no correction for its images. The film's strain energy is that of its atoms as they stand, with the guest taken away, over the untouched film. Its lasting change compares the last site with the first, each emptied and relaxed. Two of the film's atoms count as bonded up to 0.33 Å over their covalent radii's sum, unless both are Si, Ge, B or P and they share two or more N, O or C neighbours. A bond is listed as broken or made only if their distance also changes by over 0.5 Å, and a metal's contacts with metals, Si or Ge aren't listed.", "this_charge's_mean_energy_over_the_stablest_at_mid-gap_eV": {"r²SCAN": 0.0, "HSE06": 0.0}, "methods_spread_percent_of_r²SCAN's": 13, "methods_agree_on_the_cells'_order": true, "rates": {"about": "log₁₀ of the rate a second of such a move, from each method's mean barrier, with an assumed prefactor of 10¹³ a second, no field, and the film and the charge unchanged. An error of 0.2 eV is 1.5 powers of ten at 400 °C.", "100 °C": {"r²SCAN": -81.0, "r²SCAN+rVV10": -80.3, "PBEsol": -73.0, "HSE06": -85.5, "DD-PBE0": -84.5, "r²SCAN's_slowest_and_fastest_cells": [-99.1, -49.2]}, "400 °C": {"r²SCAN": -39.1, "r²SCAN+rVV10": -38.7, "PBEsol": -34.7, "HSE06": -41.6, "DD-PBE0": -41.1, "r²SCAN's_slowest_and_fastest_cells": [-49.2, -21.5]}}, "by_cell": {"cell 1": {"search": "7 paths that a learned potential proposed, 165 pulls and 15 bands met 182 sites and 28 converged saddles, in 13,047 force calls, of which the last 5,531 gained little or nothing.", "r²SCAN": {"lowest_site": {"film's_bonds_changed": {"broken": {"Zr–O": 15}, "made": {"Zr–O": 7}}, "neighbours_Å": "O 1.93, O 1.94, O 1.95, O 1.96, O 2.00, O 2.09", "guest's_Bader_charge_e": 2.76, "cell's_moment_μB": 1.0, "guest's_Hirshfeld_moment_μB": 0.69, "highest_filled_level": {"over_the_film's_valence_edge_eV": 1.7, "share_on_the_guest": 0.55}, "lowest_empty_level": {"over_the_film's_valence_edge_eV": 2.65, "share_on_the_guest": 0.49}, "film's_strain_energy_eV": 11.17}, "highest_top": {"distance_from_the_lowest_site_Å": 6.5, "film's_bonds_changed_since_then": {"broken": {"Zr–O": 21}, "made": {"Zr–O": 22}}, "neighbours_Å": "O 1.82, O 1.84, O 1.90, O 1.99, O 2.19", "guest's_Bader_charge_e": 2.7, "cell's_moment_μB": 1.0, "guest's_Hirshfeld_moment_μB": 0.56, "highest_filled_level": {"over_the_film's_valence_edge_eV": 1.19, "share_on_the_guest": 0.42}, "lowest_empty_level": {"over_the_film's_valence_edge_eV": 2.3, "share_on_the_guest": 0.46}, "film's_strain_energy_eV": 18.94, "atoms_within_3.6_Å_of_the_guest_xyz": "O 0.68 -1.68 0.18; O -0.98 0.08 -1.55; O 1.84 0.44 -0.11; O -1.43 0.49 1.30; O -0.56 2.09 -0.37; O 1.20 -0.06 2.65; Zr -2.56 1.33 -0.46; Zr 1.82 1.75 1.52; O -1.98 -2.02 1.20; O -1.21 -2.46 -1.88; Zr 2.47 -2.04 -1.14; O 1.66 -1.19 -2.74; O 0.11 2.53 2.33; O -3.48 -0.57 -0.53"}, "hops": [{"top_eV": 1.68, "top_is": "the highest point of a pull or a band, as no saddle converged", "neighbours_at_the_top_Å": "O 1.84, O 1.84, O 1.89, O 2.00, O 2.25", "next_site_eV": 0.56, "neighbours_there_Å": "O 1.80, O 1.98, O 2.01, O 2.02, O 2.02, O 2.15", "guest_moves_Å": 2.1, "film's_largest_move_Å": 1.2, "lesser_sites_passed": 1}, {"top_eV": 1.07, "neighbours_at_the_top_Å": "O 1.77, O 1.94, O 2.04, O 2.12, O 2.15, O 2.18, O 2.59", "next_site_eV": 0.25, "neighbours_there_Å": "O 1.85, O 1.91, O 1.95, O 1.99, O 2.08, O 2.09", "guest_moves_Å": 1.1, "film's_largest_move_Å": 2.1}, {"top_eV": 1.97, "top_is": "the highest point of a pull or a band, as no saddle converged", "neighbours_at_the_top_Å": "O 1.90, O 1.91, O 1.95, O 1.95, O 2.25, O 2.30, O 2.56", "next_site_eV": 0.46, "neighbours_there_Å": "O 1.86, O 1.90, O 1.92, O 1.95, O 2.13, O 2.34, O 2.71", "guest_moves_Å": 0.7, "film's_largest_move_Å": 1.1, "lesser_sites_passed": 3}, {"neighbours_at_the_top_Å": "O 1.82, O 1.84, O 1.90, O 1.99, O 2.19", "next_site_eV": 2.61, "neighbours_there_Å": "O 1.82, O 1.88, O 1.90, O 1.99, O 2.00, O 2.49", "guest_moves_Å": 4.7, "film's_largest_move_Å": 3.5, "lesser_sites_passed": 6}, {"top_eV": 5.3, "neighbours_at_the_top_Å": "O 1.78, O 1.87, O 1.89, O 2.06, O 2.24, O 2.54", "next_site_eV": 3.68, "neighbours_there_Å": "O 1.83, O 1.83, O 1.86, O 2.09, O 2.14, O 2.27", "guest_moves_Å": 1.9, "film's_largest_move_Å": 1.0, "lesser_sites_passed": 1}, {"top_eV": 5.75, "top_is": "the highest point of a pull or a band, as no saddle converged", "neighbours_at_the_top_Å": "O 1.93, O 1.94, O 1.98, O 2.03, O 2.04, O 2.11, O 2.46, O 2.81", "next_site_eV": 3.98, "neighbours_there_Å": "O 1.86, O 1.88, O 1.94, O 2.00, O 2.00, O 2.13", "guest_moves_Å": 2.3, "film's_largest_move_Å": 3.3}], "film's_bonds_changed_at_the_end": {"broken": {"Zr–O": 25}, "made": {"Zr–O": 32}}, "lasting_change_in_the_film_eV": 4.1}}, "cell 2": {"search": "10 paths that a learned potential proposed, 401 pulls and 22 bands met 300 sites and 62 converged saddles, in 23,775 force calls, of which the last 4,663 gained little or nothing.", "r²SCAN": {"first_site": {"film's_bonds_changed": {"broken": {"Zr–O": 5}, "made": {"Zr–O": 5}}, "neighbours_Å": "O 1.81, O 1.88, O 2.04, O 2.06, O 2.11, O 2.13", "guest's_Bader_charge_e": 2.81, "cell's_moment_μB": 1.0, "guest's_Hirshfeld_moment_μB": 0.73, "highest_filled_level": {"over_the_film's_valence_edge_eV": 1.62, "share_on_the_guest": 0.57}, "lowest_empty_level": {"over_the_film's_valence_edge_eV": 2.66, "share_on_the_guest": 0.53}, "film's_strain_energy_eV": 10.64, "atoms_within_3.6_Å_of_the_guest_xyz": "O 0.90 1.34 -0.82; O -1.28 -0.22 -1.35; O -1.50 1.16 0.73; O -0.62 -1.63 1.09; O 1.26 -1.55 -0.67; O 0.92 0.92 1.69; Zr -2.37 1.82 -1.29; Zr 1.36 2.91 0.62; Zr -0.86 1.47 2.83; Zr 0.44 -3.31 0.34"}, "highest_top": {"distance_from_the_lowest_site_Å": 4.3, "film's_bonds_changed_since_then": {"broken": {"Zr–O": 7}, "made": {"Zr–O": 10}}, "neighbours_Å": "O 1.80, O 1.91, O 2.00, O 2.01, O 2.09, O 2.33, O 2.69", "guest's_Bader_charge_e": 2.69, "cell's_moment_μB": 1.0, "guest's_Hirshfeld_moment_μB": 0.56, "highest_filled_level": {"over_the_film's_valence_edge_eV": 1.31, "share_on_the_guest": 0.43}, "lowest_empty_level": {"over_the_film's_valence_edge_eV": 2.41, "share_on_the_guest": 0.37}, "film's_strain_energy_eV": 13.34}, "hops": [{"top_eV": 1.76, "neighbours_at_the_top_Å": "O 1.82, O 1.89, O 1.92, O 2.01, O 2.02, O 2.65", "next_site_eV": 0.95, "neighbours_there_Å": "O 1.82, O 1.91, O 1.95, O 1.98, O 1.99, O 2.28", "guest_moves_Å": 2.4, "film's_largest_move_Å": 1.1, "lesser_sites_passed": 3}, {"top_eV": 4.16, "top_is": "the highest point of a pull or a band, as no saddle converged", "neighbours_at_the_top_Å": "O 1.81, O 1.88, O 1.93, O 2.00, O 2.16, O 2.29", "next_site_eV": 0.94, "neighbours_there_Å": "O 1.79, O 1.89, O 1.94, O 1.94, O 1.98, O 2.82", "guest_moves_Å": 0.2, "film's_largest_move_Å": 0.9}, {"top_eV": 4.61, "neighbours_at_the_top_Å": "O 1.80, O 1.91, O 2.00, O 2.01, O 2.09, O 2.33, O 2.69", "next_site_eV": 3.47, "neighbours_there_Å": "O 1.90, O 1.91, O 1.94, O 1.98, O 2.03, O 2.08", "guest_moves_Å": 2.8, "film's_largest_move_Å": 0.9}, {"top_eV": 4.39, "neighbours_at_the_top_Å": "O 1.83, O 1.84, O 1.87, O 2.00, O 2.01, O 2.85", "next_site_eV": 2.08, "neighbours_there_Å": "O 1.93, O 1.94, O 2.02, O 2.02, O 2.08, O 2.16, O 2.21", "guest_moves_Å": 2.9, "film's_largest_move_Å": 1.4, "lesser_sites_passed": 3}, {"top_eV": 4.43, "top_is": "the highest point of a pull or a band, as no saddle converged", "neighbours_at_the_top_Å": "O 1.84, O 1.85, O 1.89, O 1.91, O 2.12", "next_site_eV": 2.61, "neighbours_there_Å": "O 1.84, O 1.90, O 1.98, O 2.06, O 2.08, O 2.13, O 2.56", "guest_moves_Å": 2.8, "film's_largest_move_Å": 3.2, "lesser_sites_passed": 2}, {"top_eV": 4.41, "neighbours_at_the_top_Å": "O 1.86, O 1.92, O 1.95, O 2.05, O 2.09, O 2.22, O 2.54", "next_site_eV": 3.45, "neighbours_there_Å": "O 1.84, O 1.84, O 1.91, O 2.00, O 2.20", "guest_moves_Å": 2.7, "film's_largest_move_Å": 2.3, "lesser_sites_passed": 7}], "film's_bonds_changed_at_the_end": {"broken": {"Zr–O": 10}, "made": {"Zr–O": 10}}, "lasting_change_in_the_film_eV": 1.49}}, "cell 3": {"search": "7 paths that a learned potential proposed, 330 pulls and 23 bands met 353 sites and 31 converged saddles, in 23,928 force calls, of which the last 1,101 gained little or nothing.", "r²SCAN": {"lowest_site": {"film's_bonds_changed": {"broken": {"Zr–O": 45}, "made": {"Zr–O": 48}}, "neighbours_Å": "O 1.86, O 1.86, O 1.95, O 1.98, O 2.16, O 2.24", "guest's_Bader_charge_e": 2.78, "cell's_moment_μB": 1.0, "guest's_Hirshfeld_moment_μB": 0.7, "highest_filled_level": {"over_the_film's_valence_edge_eV": 1.42, "share_on_the_guest": 0.55}, "lowest_empty_level": {"over_the_film's_valence_edge_eV": 2.85, "share_on_the_guest": 0.45}, "film's_strain_energy_eV": 12.35, "atoms_within_3.6_Å_of_the_guest_xyz": "O 0.53 0.25 -1.77; O 0.49 -0.56 1.71; O -0.86 1.58 0.77; O -1.63 -1.03 -0.42; O 0.67 -2.01 -0.41; O 1.70 1.43 0.24; Zr 1.76 -1.50 -2.02; Zr 0.66 3.07 0.99; Zr -0.99 -3.26 -0.26; O 3.24 -0.09 -1.23; Zr 3.34 0.34 1.02; O 2.88 -1.65 1.28"}, "highest_top": {"distance_from_the_lowest_site_Å": 8.3, "film's_bonds_changed_since_then": {"broken": {"Zr–O": 48}, "made": {"Zr–O": 51}}, "neighbours_Å": "O 1.86, O 1.88, O 1.89, O 1.89, O 1.97, O 2.44", "guest's_Bader_charge_e": 2.73, "cell's_moment_μB": 1.0, "guest's_Hirshfeld_moment_μB": 0.41, "highest_filled_level": {"over_the_film's_valence_edge_eV": 1.49, "share_on_the_guest": 0.31}, "lowest_empty_level": {"over_the_film's_valence_edge_eV": 2.5, "share_on_the_guest": 0.27}, "film's_strain_energy_eV": 20.27, "atoms_within_3.6_Å_of_the_guest_xyz": "O -0.36 -1.33 -1.25; O -1.38 0.78 -1.01; O -0.90 0.58 1.56; O 1.82 -0.48 0.20; O 0.94 1.25 -1.19; O -0.19 -2.02 1.36; Zr -0.65 2.63 -0.22; Zr 0.39 -0.31 -2.93; Zr 1.51 -2.72 0.06; O 1.82 -1.78 -2.07; O -3.03 -1.21 0.47; O 0.62 3.04 1.31; Zr -2.32 -0.75 2.40"}, "hops": [{"top_is": "the highest point of a pull or a band, as no saddle converged", "neighbours_at_the_top_Å": "O 1.79, O 1.90, O 1.98, O 2.06, O 2.09, O 2.12", "neighbours_there_Å": "O 1.93, O 1.93, O 1.98, O 1.99, O 2.09, O 2.10", "guest_moves_Å": 2.2, "film's_largest_move_Å": 2.4, "lesser_sites_passed": 2}, {"top_is": "the highest point of a pull or a band, as no saddle converged", "neighbours_at_the_top_Å": "O 1.82, O 1.89, O 1.90, O 1.92, O 2.05, O 2.21", "neighbours_there_Å": "O 1.90, O 1.91, O 1.92, O 2.07, O 2.10, O 2.17", "guest_moves_Å": 0.4, "film's_largest_move_Å": 5.1, "lesser_sites_passed": 2}, {"top_is": "the highest point of a pull or a band, as no saddle converged", "neighbours_at_the_top_Å": "O 1.80, O 1.90, O 1.92, O 2.03, O 2.10, O 2.18, Zr 2.78", "neighbours_there_Å": "O 1.84, O 1.89, O 1.92, O 2.01, O 2.09, O 2.28", "guest_moves_Å": 0.1, "film's_largest_move_Å": 1.7}, {"top_is": "the highest point of a pull or a band, as no saddle converged", "neighbours_at_the_top_Å": "O 1.82, O 1.84, O 1.94, O 1.99, O 2.06, Zr 2.67, O 2.80", "neighbours_there_Å": "O 1.78, O 1.90, O 1.95, O 1.97, O 1.98", "guest_moves_Å": 1.9, "film's_largest_move_Å": 1.4, "lesser_sites_passed": 6}, {"top_is": "the highest point of a pull or a band, as no saddle converged", "neighbours_at_the_top_Å": "O 1.80, O 1.81, O 1.88, O 1.88, O 2.32", "neighbours_there_Å": "O 1.87, O 1.88, O 1.91, O 1.92, O 2.17, O 2.30", "guest_moves_Å": 3.8, "film's_largest_move_Å": 3.2, "lesser_sites_passed": 12}, {"top_is": "the highest point of a pull or a band, as no saddle converged", "neighbours_at_the_top_Å": "O 1.86, O 1.88, O 1.89, O 1.89, O 1.97, O 2.44", "neighbours_there_Å": "O 1.73, O 1.87, O 1.96, O 2.00, O 2.09", "guest_moves_Å": 7.1, "film's_largest_move_Å": 4.9, "lesser_sites_passed": 6}], "film's_bonds_changed_at_the_end": {"broken": {"Zr–O": 53}, "made": {"Zr–O": 49}}, "lasting_change_in_the_film_eV": 0.99}}}, "doubts": ["Some of these results are doubtful; see the notes after them."], "notes_on_the_results": {"doubts": ["In cell 1 the guest leaves the film damaged, so a lower way probably exists, which may be a collective one.", "In cell 2 the guest leaves the film damaged, so a lower way probably exists, which may be a collective one.", "The highest top in cell 3 is the highest point of a pull or a band, as no saddle converged, so it's rough, and more often too high than too low.", "The search in cell 3 was still finding lower chains or sites near its end."]}, "run_times": ["further relaxations at one charge, in r²SCAN at the searches' cutoff, in our DFT code, 3 runs (109 atoms): 118 to 151 s each on one H100.", "a stretch of the search for hops, in r²SCAN at the searches' cutoff, in our DFT code, 12 runs (109 atoms): 670 to 2,495 s each on one H100.", "searches for saddles and their ends with a learned potential, and not DFT, 8 runs (109 atoms): 624 to 1,198 s each on one shared H100.", "saddles from proposed paths, in r²SCAN at the searches' cutoff, in our DFT code, 4 runs (109 atoms): 319 to 466 s each on one H100.", "single points in r²SCAN, with the search for lower states, in our DFT code, 13 runs (108 to 109 atoms): 169 to 748 s each on 8 vCPUs (AMD EPYC 9755).", "single points in r²SCAN, then r²SCAN+rVV10, then PBEsol, with the search for lower states, in our DFT code, 7 runs (109 atoms): 206 to 493 s each on 8 vCPUs (AMD EPYC 9755).", "single points in HSE06, then DD-PBE0, with the search for lower states, in our DFT code, 7 runs (109 atoms): 27 to 39 s each on one H100.", "relaxations of the film with the guest taken out, in r²SCAN at the searches' cutoff, in our DFT code, 4 runs (108 atoms): 206 to 475 s each on 4 vCPUs (AMD EPYC 9755).", "bands that could complete a lower chain, in r²SCAN at the searches' cutoff, in our DFT code, 4 runs (109 atoms): 30 to 113 s each on one H100."]}